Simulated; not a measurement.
{"formula": "Rb2UZr2Se6", "space_group": "C2/m", "property": "band gap", "method": {"name": "HSE06, without phonons or spin–orbit coupling", "program": "dft", "known_error": "In our tests HSE06 left no gap in two magnets that are measured to have one of about 1 eV or more."}, "notes": ["The calculation keeps the crystal's symmetry, so it could miss a gap that needs orbitals or charges to order, or atoms to pair.", "The remaining notes are on the crystal's structure and ground state.", "A partly filled 5f shell has several states in r²SCAN, and a calculation can end in one that is up to 0.1 eV per atom above the lowest, with another gap and another ranking of the magnetic orders. In our tests, r²SCAN's volumes for metals with moments on uranium ran from 4% too small to 7% too large.", "DFT can miss strong correlation in the 5f bands of uranium, so the real states at the Fermi level may be quite different.", "r²SCAN+rVV10 can give a metal moments that are too large, or that the real one lacks, and can choose the wrong order."], "caution": "The crystal's structure or ground state is in some doubt; see the notes after the results.", "structure": {"cell": {"a": 6.826, "b": 11.922, "c": 8.454, "beta": 105.18}, "sites": [["Rb", "4g", 0, 0.1622, 0], ["U", "2c", 0, 0, 0.5], ["Zr", "4h", 0, 0.333, 0.5], ["Se", "4i", 0.2915, 0, 0.3041], ["Se", "8j", 0.2385, 0.1747, 0.6949]], "relaxed_in": "r²SCAN+rVV10", "starting_structure": "a calculated one from the Alexandria database"}, "values": {"band_gap_eV": 0.0}, "ground_state": {"method": "r²SCAN+rVV10", "program": "dft", "energy_above_hull_meV_per_atom": 18, "band_gap_eV": 0.0, "band_gap_with_spin_orbit_eV": 0.0, "magnetic_order": "ferromagnetic", "kind_of_order_is_decided_in_this_method": false}, "notes_on_the_results": {"notes": ["It isn't counted as a half-metal in HSE06: the minority spin has a gap of 2.15 eV, but the Fermi level lies at or beyond its upper edge.", "The remaining notes are on the crystal's structure and ground state.", "The ground state's moments on uranium are the spins alone, without the orbital moments that spin–orbit coupling brings. The real moments on uranium, and their order, may be quite different, and in many such metals they vanish.", "The magnetic order is undecided, since the lowest states are too close to rank with confidence."]}, "run_times": {"this_property": ["HSE06 single point with band energies, with its SCF unconverged, 2 runs (11 atoms, 48 k-points, bands at 14 k-points, spin-polarised): 58 s to 5.0 min each on 16 vCPUs.", "HSE06 single point with band energies, with its SCF unconverged, 4 runs (11 atoms, 48 k-points, bands at 14 k-points, spin-polarised): 2.6 to 4.1 min each on 32 vCPUs (Intel Xeon), summing to 13 min.", "PBEsol+U single point, 3 runs (11 atoms, 12 k-points, spin-polarised): 17 to 37 s each on 4 vCPUs (Intel Xeon), summing to 90 s.", "PBEsol+U search for the lowest filling of the orbitals (11 atoms, 12 k-points, spin-polarised, light settings): 34 s on 4 vCPUs (Intel Xeon).", "HSE06 single point with band energies (11 atoms, 48 k-points, bands at 14 k-points, spin-polarised): 11 min on 32 vCPUs (Intel Xeon).", "Together these used 14 vCPU-hours."]}}